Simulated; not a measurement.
{"formula": "Yb2AmSbO6", "space_group": "P2_1/c", "property": "relaxed structure and formation energy", "method": {"name": "r²SCAN", "program": "dft", "known_error": "On compounds of Pa to Cm in our tests, with or without rVV10, it missed over 50 measured formation enthalpies by 0.07 to 0.08 eV per atom and 147 volumes by 2.2% on average."}, "notes": ["DFT took every step of the relaxation. No distortion of lower symmetry was looked for, except any that an order of spins or orbitals brings, so the crystal may be unstable against one.", "The values with spin–orbit coupling rest on a further run, with no atom moved and the spins started along c. All the others leave it out. With Pa to Cm we haven't tested the coupling's effect on the formation energy against measurement, and it can differ much between functionals and between programs.", "The hull is built from a list of measured and predicted phases of these elements, in the same method. Most of those were relaxed by a learned potential and then loosely by DFT, which in a few left the potential's cell as it was.", "In our tests the cohesive energies of Th to Cm missed by up to 1 eV per atom.", "The density takes Am's mass number as 243.", "A label such as O1 counts that element's sites, in the structure's order.", "Our list of phases has no other structure of this formula, so none was compared.", "Nearly all the compounds of Am from which the hull is built are copies of like elements' compounds, so a missing competing phase is likelier than usual.", "r²SCAN binds trivalent Yb too weakly, by about 0.6 eV for each Yb atom beyond its usual error, and divalent YbCl₂ by 0.4, in our tests against measurement. It also puts Yb's filled 4f levels too high, which narrows the gap of a compound of divalent Yb or closes it.", "A partly filled 5f shell has several states in r²SCAN, and a calculation can end in one that is up to 0.1 eV per atom above the lowest, with another gap and another ranking of the magnetic orders. In our tests against measurement, r²SCAN bound trivalent americium too weakly, by about 0.8 eV for each Am atom, and tetravalent by 0.4. So it can make americium divalent where it really isn't.", "The moments on americium are the spins alone, without the orbital moment. In trivalent americium, the usual kind, the orbital moment cancels the spin, so americium may really have no moment.", "Americium has no stable isotope, so this crystal is radioactive.", "r²SCAN can choose the wrong magnetic order, or give one to a crystal that really has none."], "caution": "Some of these results are doubtful; see the notes after them.", "structure": {"cell": {"a": 5.636, "b": 5.975, "c": 10.068, "beta": 124.98}, "sites": [["Yb", "4e", 0.2448, 0.0473, 0.7323], ["Am", "2a", 0, 0, 0], ["Sb", "2d", 0.5, 0, 0.5], ["O", "4e", 0.1491, 0.0891, 0.2808], ["O", "4e", 0.2441, 0.6643, 0.0416], ["O", "4e", 0.4349, 0.2269, 0.0957]], "relaxed_in": "r²SCAN", "before_relaxation": {"source": "a guess, made by putting other elements into another crystal's structure, with its cell estimated from like compounds, by learned potentials and a fit to DFT's volumes", "space_group": "P2_1/c", "cell": {"a": 5.835, "b": 5.98, "c": 10.225, "beta": 124.27}, "sites": [["Yb", "4e", 0.2474, 0.0008, 0.7492], ["Am", "2a", 0, 0, 0], ["Sb", "2d", 0.5, 0, 0.5], ["O", "4e", 0.0904, 0.1559, 0.2486], ["O", "4e", 0.2366, 0.669, 0.0782], ["O", "4e", 0.4315, 0.1777, 0.0916]]}}, "values": {"formation_energy_eV_per_atom": -2.744, "energy_above_hull_meV_per_atom": 197, "cohesive_energy_eV_per_atom": 5.34, "band_gap_eV": 0.05, "gap_is_direct": true, "least_direct_gap_eV": 0.05, "density_g_per_cm3": 9.65, "volume_Å3_per_atom": 13.89, "magnetic_order": "ferromagnetic", "kind_of_order_is_decided_in_this_method": true, "net_moment_μB_per_formula_unit": 6.0, "formation_energy_with_spin_orbit_eV_per_atom": -2.745, "band_gap_with_spin_orbit_eV": 0.0, "dimensions_of_bonding": 3, "is_polar": false, "nearest_neighbours_Å": {"Sb–O": 1.98, "Yb–O": 2.3, "Am–O": 2.33}, "neighbours": {"Yb": "7 O (6 at 2.30 to 2.64 and 1 at 2.99 Å) [1 more O at 3.35 Å]", "Am": "6 O (2 at 2.33, 2 at 2.46 and 2 at 2.50 Å) [AmO₆ octahedron, angles 79 to 101°]", "Sb": "6 O (2 at 1.98, 2 at 2.02 and 2 at 2.03 Å) [SbO₆ octahedron, angles 87 to 93°]", "O1": "1 Sb at 2.02 Å, 2 Yb at 2.30 and 2.36 Å and 1 Am at 2.50 Å", "O2": "1 Sb at 1.98 Å, 3 Yb (1 at 2.30, 1 at 2.64 and 1 at 2.99 Å) and 1 Am at 2.33 Å", "O3": "1 Sb at 2.03 Å, 2 Yb at 2.31 and 2.56 Å and 1 Am at 2.46 Å"}, "shortest_distances_of_other_pairs_Å": {"Yb–Am": 3.32, "Yb–Sb": 3.39, "Yb–Yb": 3.88}, "lowest_mixture_of_other_formulas": [{"formula": "Yb3SbO7", "space_group": "Cmcm", "share_of_atoms": 0.451, "formation_energy_eV_per_atom": -2.952, "structure_is_by_analogy": true}, {"formula": "Am6SbO12", "space_group": "R-3", "share_of_atoms": 0.3, "formation_energy_eV_per_atom": -2.997, "structure_is_by_analogy": true}, {"formula": "Yb15AmO24", "space_group": "C2", "share_of_atoms": 0.205, "formation_energy_eV_per_atom": -3.458, "structure_is_by_analogy": true}, {"formula": "Sb", "share_of_atoms": 0.043}], "energy_above_that_mixture_meV_per_atom": 197}, "notes_on_the_results": {"notes": ["Two compounds that might be among its lowest competing phases, Yb₃AmO₆ (structure by analogy, space group P1, with 40 atoms in its primitive cell) and Yb₅Am₁₁O₂₄ (structure by analogy, space group P1, with 40 atoms in its primitive cell), went uncalculated, so the energy above the hull may be too low.", "The crystal's relaxation moved far from the starting structure.", "Through its 7 O, Yb shares a face with 1 Am, edges with 3 Yb, 1 Am and 3 Sb, and corners with 4 Yb, 2 Am and 1 Sb. Through its 6 O, Am shares faces with 2 Yb, edges with 2 Yb, and corners with 4 Yb and 6 Sb. Through its 6 O, Sb shares edges with 6 Yb, and corners with 2 Yb and 6 Am.", "The formation energy is relative to fcc Yb, distorted double hcp Am (antiferromagnetic in r²SCAN, unlike the real metal), rhombohedral Sb and O₂ molecules.", "The band gap is direct, at a point near k = (0, 0.36, 0). Both edges of the gap belong to the majority spin. The valence bands are as high at the zone-boundary point k = (0, 0.5, 0), to within 0.01 eV. r²SCAN puts the filled 5f levels of americium too high and the empty ones too low, so the real gap may be much wider than r²SCAN's, as it was by 1.5 to 2 eV in our tests of three dioxides. Here k is in the reciprocal axes of the conventional cell.", "With spin–orbit coupling any gap is at most 0.02 eV."]}, "run_times": {"relaxation_and_ground_state": ["r²SCAN single point, 24 runs (spin-polarised): from 52 s (20 atoms, 96 k-points, light settings) to 59 min (40 atoms, 48 k-points, light settings) on 16 vCPUs, summing to 4.9 h.", "r²SCAN single point, 2 runs (20 atoms, 336 k-points, spin-polarised): 16 to 23 min each on 32 vCPUs (Intel Xeon).", "r²SCAN relaxation, with its SCF unconverged, 3 runs (20 atoms, spin-polarised): from 4.7 min to 14 min (both of those: 336 k-points) on 16 vCPUs, summing to 29 min.", "r²SCAN relaxation, 3 runs (20 atoms, spin-polarised): from 39 min (336 k-points, 5 steps) to 76 min (140 k-points, 16 steps) on 32 vCPUs (Intel Xeon), summing to 2.6 h.", "r²SCAN relaxation (40 atoms, 168 k-points, spin-polarised, 6 steps): 44 min on 16 vCPUs (Intel Xeon).", "r²SCAN single point, with its SCF unconverged, 2 runs (20 atoms, 336 k-points, spin-polarised): 3.9 to 9.3 min each on 16 vCPUs.", "r²SCAN single point with band energies, 2 runs (20 atoms, 336 k-points, spin-polarised): 15 min (bands at 258 k-points) and 21 min (bands at 69 k-points) on 32 vCPUs (Intel Xeon).", "r²SCAN single point with band energies (20 atoms, 96 k-points, bands at 23 k-points, spin-polarised): 6.8 min on 16 vCPUs (Intel Xeon).", "r²SCAN+SOC single point with band energies (20 atoms, 96 k-points, bands at 23 k-points): 22 min on 16 vCPUs (Intel Xeon).", "Together these used 232 vCPU-hours."]}}